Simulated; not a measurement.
{"formula": "Ba2ScSbO6", "space_group": "Fm-3m", "property": "point defect", "of": {"defect": "interstitial H"}, "method": {"name": "HSE06 supercell at one k-point, with the atoms held where r²SCAN left them after a search in PBEsol, and corrected for its size", "program": "VASP 6.6.1, with our DFT code for the band gap and the permittivities, and pydefect 0.10.1 for the correction"}, "notes": ["Charges from +1 to −1 were calculated, in a supercell of 60 atoms whose images lie 10.1 Å apart. There, at one mean-value k-point, away from Γ, VASP relaxed nine defect structures with PBEsol, and then, with r²SCAN, the best at each charge that the defect held. A relaxation stops, often at its first step in the second functional, once it is predicted to gain under 4 meV more in the first or 8 meV in the second, and that gain is counted. One that runs out of steps may have up to 50 meV left. The size correction (after Kumagai and Oba) uses a static permittivity of 20.", "Only its likeliest places were calculated, so a lower one may have been missed. Only the nearest neighbours are listed, so longer bonds may be left out.", "The remaining notes are on the crystal's structure and ground state.", "The gap in r²SCAN is typically 20 to 30% too narrow, by our tests."], "caution": "Some of these results are doubtful; see the notes after them.", "structure": {"cell": {"a": 8.221}, "sites": [["Ba", "8c", 0.25, 0.25, 0.25], ["Sc", "4a", 0, 0, 0], ["Sb", "4b", 0.5, 0.5, 0.5], ["O", "24e", 0.257, 0, 0]], "relaxed_in": "r²SCAN", "starting_structure": "a calculated one from the Materials Cloud three-dimensional crystals database, as copied in the data set Massive Atomic Diversity"}, "values": {"host_band_gap_eV": 5.34, "stable_charges": [1, -1], "transition_levels": [{"charges": "+1/-1", "above_valence_band_eV": 4.13, "below_conduction_band_eV": 1.22}]}, "ground_state": {"method": "r²SCAN", "program": "our DFT code", "energy_above_hull_meV_per_atom": 0, "magnetic_order": "none"}, "notes_on_the_results": {"notes": ["VASP then ran HSE06 on five of the defect's structures and on the perfect cell, with the atoms held. Those are the states that were stable in r²SCAN or might become so, and the hybrid hasn't tested any other charge. The valence-band top is the perfect cell's highest level, moved by r²SCAN's step from its k-point to the true top, and the gap of 5.3 eV is HSE06's by our DFT code. These values leave out spin–orbit coupling, which hardly changes the ground state's gap.", "As the Fermi level rises through the gap, the defect's charge goes from +1 to −1. (+1/−1) lies 4.13 eV above the valence-band top and 1.22 eV below the conduction-band bottom. It takes more than one electron at once (negative U), and there the charge 0 lies 0.42 eV higher.", "Counting from the valence-band top, the study from r²SCAN's energies, in the same gap, has (+1/−1) at 4.18 eV.", "At a charge of +1, it has 1 O at 0.98 Å. At a charge of −1, it has 1 O at 1.05 Å, and one O atom has moved 0.8 Å towards it.", "In r²SCAN the lowest state at a charge of −1 came from the proton's own structure, and lies 0.25 eV below the best from the other starting structures. From +1 to that state the H stays bonded to O, and one Sb–O bond lengthens from 2.11 to 2.53 Å.", "HSE06 often makes so wide a gap too narrow, by a few tenths of an eV or, in the widest, by over 2 eV, so levels may lie further from one edge or both than is given, and one just inside the true gap may be missed."], "on_the_method": {"known_error": "This sort of defect wasn't checked systematically, but donors' levels deeper than 0.1 eV were 0.3 eV from measured ones on average, and anion vacancies' 0.5 eV."}}, "run_times": {"this_property": ["Our DFT code, HSE06 single point (10 atoms, 4×4×4 k-mesh): 12 s on 16 vCPUs (Intel Xeon).", "Our DFT code, r²SCAN single point with band energies (10 atoms, 5×5×5 k-mesh, bands at 4 k-points): 8 s on 4 vCPUs (Intel Xeon).", "Our DFT code, r²SCAN DFPT Γ-point phonons, permittivity and Born charges with their ground state (10 atoms, 4×4×4 k-mesh, further k-points of its own for the field's response): 37 s on 4 vCPUs (AMD EPYC).", "pydefect, finite-size charge corrections, 20 runs: 2 to 6 s each on 4 vCPUs, summing to 66 s.", "Its runs, timed or not, include those on the perfect crystal, and the semilocal search for the defect's structures."]}}